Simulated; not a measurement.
{"series": "A molecule breaks one of a surface atom's bonds (the etchant: H₂O; the proton's relay: none; the surface: amorphous Si₃N₄ with 4.3 F and 4.3 NH per nm²; the site: 2; the atom's end groups at first: F; the kind of bond: one to the solid; the earlier steps' gas: HF)", "what_changes": "the number of earlier steps on that atom, and where an atom has unlike bonds the one that breaks", "about": "These values are gathered from the members' own records, and the series may have further members that aren't given here. A pair of members is compared in the methods that have both. The methods disagree on it if two put it in opposite orders, each by more than any stated margin, and it's otherwise too close to tell if one is within that margin. Signs are counted likewise. A percentage is null where the mean size is within the margin. Agreement between methods doesn't show that they're right.", "quantities": [{"quantity": "the barrier from the lowest earlier minimum on the surface to the saddle, in eV", "methods_and_checks": ["Plane-wave PAW DFT on slabs in VASP 6.6.1, with no zero-point terms. A learned potential proposed the structures, r²SCAN+rVV10 converged them, and any other method is a single point on those. Where 17 saddles from the same search were set against experiments, mostly for small molecules on silicon and metals, r²SCAN+rVV10's energy from the gas was off by 0.38 eV on average (70% of their mean size), and too low in 16. Against seven measured activation energies of eliminations from silanes, halodisilanes and germanes in the gas, r²SCAN+rVV10 with zero-point terms was off by 0.18 eV on average (8%), and missed our mark on the changes between like reactions (0.28 eV off, or about 100% of their mean size). On those molecules ωB97M-V (7%) and CCSD(T) (5%) met our marks. The highest step of one atom's removal didn't predict the measured activation energies of eight whole etches of Si and SiO₂, and missed our mark. Three of those, all by halogens or their atoms, had a stage for which no path to a stable product was found, and the other five were off by 0.8 eV on average (about 80%). These checks, and any counts of repeated searches, are from calculations in our DFT code, another code. The quickest 26 of 28 steps that were searched afresh in both codes had the same sort of outcome, though in one a search found only a part of the path. Their r²SCAN+rVV10 barriers and other energies differed by a mean 0.018 eV (under 2%), and by at most 0.05 eV but for two reaction energies (0.13 and 0.28 eV), whose searches probably found different products. The other 2 weren't compared. RPBE has no dispersion term, so can put a state that dispersion binds, as it does a large adsorbed molecule, far too high. The methods' agreement is therefore also counted without it."], "members": [{"member": "0, (*N)₂(*NH)SiF, bond to *N (a back bond)", "note": "Its own record lists a doubt.", "r²SCAN+rVV10": 1.28, "HSE06-D3(BJ)": 1.38, "rev-vdW-DF2": 1.25, "RPBE": 1.44}, {"member": "0, (*N)₂(*NH)SiF, bond to *NH (a back bond)", "note": "Its own record lists a doubt. The bond may stay as a dative one, so this is an addition across it.", "r²SCAN+rVV10": 1.91, "HSE06-D3(BJ)": 2.01, "rev-vdW-DF2": 1.87, "RPBE": 2.02}], "agreement": {"margin": 0.03, "all methods but RPBE": {"on_each_member's_sign": {"agree": 2, "disagree": 0}, "on_each_pair's_order": {"agree": 1, "disagree": 0}}, "all methods": {"on_each_member's_sign": {"agree": 2, "disagree": 0}, "on_each_pair's_order": {"agree": 1, "disagree": 0}}, "HSE06-D3(BJ) against r²SCAN+rVV10": {"on_each_member's_sign": {"agree": 2, "disagree": 0}, "on_each_pair's_order": {"agree": 1, "disagree": 0}, "mean_difference": 0.1, "mean_absolute_difference_as_percent_of_the_mean_size": 6.3, "mean_absolute_difference_in_changes_between_members_as_percent_of_their_mean_size": 0.0}, "rev-vdW-DF2 against r²SCAN+rVV10": {"on_each_member's_sign": {"agree": 2, "disagree": 0}, "on_each_pair's_order": {"agree": 1, "disagree": 0}, "mean_difference": -0.035, "mean_absolute_difference_as_percent_of_the_mean_size": 2.2, "mean_absolute_difference_in_changes_between_members_as_percent_of_their_mean_size": 1.6}, "RPBE against r²SCAN+rVV10": {"on_each_member's_sign": {"agree": 2, "disagree": 0}, "on_each_pair's_order": {"agree": 1, "disagree": 0}, "mean_difference": 0.135, "mean_absolute_difference_as_percent_of_the_mean_size": 8.5, "mean_absolute_difference_in_changes_between_members_as_percent_of_their_mean_size": 7.9}}}, {"quantity": "the largest rise on the whole way from the reactants to the products, any desorption included, in eV", "methods_and_checks": ["Plane-wave PAW DFT on slabs in VASP 6.6.1, with no zero-point terms. A learned potential proposed the structures, r²SCAN+rVV10 converged them, and any other method is a single point on those. Where 17 saddles from the same search were set against experiments, mostly for small molecules on silicon and metals, r²SCAN+rVV10's energy from the gas was off by 0.38 eV on average (70% of their mean size), and too low in 16. Against seven measured activation energies of eliminations from silanes, halodisilanes and germanes in the gas, r²SCAN+rVV10 with zero-point terms was off by 0.18 eV on average (8%), and missed our mark on the changes between like reactions (0.28 eV off, or about 100% of their mean size). On those molecules ωB97M-V (7%) and CCSD(T) (5%) met our marks. The highest step of one atom's removal didn't predict the measured activation energies of eight whole etches of Si and SiO₂, and missed our mark. Three of those, all by halogens or their atoms, had a stage for which no path to a stable product was found, and the other five were off by 0.8 eV on average (about 80%). These checks, and any counts of repeated searches, are from calculations in our DFT code, another code. The quickest 26 of 28 steps that were searched afresh in both codes had the same sort of outcome, though in one a search found only a part of the path. Their r²SCAN+rVV10 barriers and other energies differed by a mean 0.018 eV (under 2%), and by at most 0.05 eV but for two reaction energies (0.13 and 0.28 eV), whose searches probably found different products. The other 2 weren't compared. RPBE has no dispersion term, so can put a state that dispersion binds, as it does a large adsorbed molecule, far too high. The methods' agreement is therefore also counted without it."], "members": [{"member": "0, (*N)₂(*NH)SiF, bond to *N (a back bond)", "note": "Its own record lists a doubt.", "r²SCAN+rVV10": 1.28, "HSE06-D3(BJ)": 1.38, "rev-vdW-DF2": 1.25, "RPBE": 1.44}, {"member": "0, (*N)₂(*NH)SiF, bond to *NH (a back bond)", "note": "Its own record lists a doubt. The bond may stay as a dative one, so this is an addition across it.", "r²SCAN+rVV10": 1.91, "HSE06-D3(BJ)": 2.01, "rev-vdW-DF2": 1.87, "RPBE": 2.02}], "agreement": {"margin": 0.03, "all methods but RPBE": {"on_each_member's_sign": {"agree": 2, "disagree": 0}, "on_each_pair's_order": {"agree": 1, "disagree": 0}}, "all methods": {"on_each_member's_sign": {"agree": 2, "disagree": 0}, "on_each_pair's_order": {"agree": 1, "disagree": 0}}, "HSE06-D3(BJ) against r²SCAN+rVV10": {"on_each_member's_sign": {"agree": 2, "disagree": 0}, "on_each_pair's_order": {"agree": 1, "disagree": 0}, "mean_difference": 0.1, "mean_absolute_difference_as_percent_of_the_mean_size": 6.3, "mean_absolute_difference_in_changes_between_members_as_percent_of_their_mean_size": 0.0}, "rev-vdW-DF2 against r²SCAN+rVV10": {"on_each_member's_sign": {"agree": 2, "disagree": 0}, "on_each_pair's_order": {"agree": 1, "disagree": 0}, "mean_difference": -0.035, "mean_absolute_difference_as_percent_of_the_mean_size": 2.2, "mean_absolute_difference_in_changes_between_members_as_percent_of_their_mean_size": 1.6}, "RPBE against r²SCAN+rVV10": {"on_each_member's_sign": {"agree": 2, "disagree": 0}, "on_each_pair's_order": {"agree": 1, "disagree": 0}, "mean_difference": 0.135, "mean_absolute_difference_as_percent_of_the_mean_size": 8.5, "mean_absolute_difference_in_changes_between_members_as_percent_of_their_mean_size": 7.9}}}, {"quantity": "the saddle's energy from the gas, in eV", "methods_and_checks": ["Plane-wave PAW DFT on slabs in VASP 6.6.1, with no zero-point terms. A learned potential proposed the structures, r²SCAN+rVV10 converged them, and any other method is a single point on those. Where 17 saddles from the same search were set against experiments, mostly for small molecules on silicon and metals, r²SCAN+rVV10's energy from the gas was off by 0.38 eV on average (70% of their mean size), and too low in 16. Against seven measured activation energies of eliminations from silanes, halodisilanes and germanes in the gas, r²SCAN+rVV10 with zero-point terms was off by 0.18 eV on average (8%), and missed our mark on the changes between like reactions (0.28 eV off, or about 100% of their mean size). On those molecules ωB97M-V (7%) and CCSD(T) (5%) met our marks. The highest step of one atom's removal didn't predict the measured activation energies of eight whole etches of Si and SiO₂, and missed our mark. Three of those, all by halogens or their atoms, had a stage for which no path to a stable product was found, and the other five were off by 0.8 eV on average (about 80%). These checks, and any counts of repeated searches, are from calculations in our DFT code, another code. The quickest 26 of 28 steps that were searched afresh in both codes had the same sort of outcome, though in one a search found only a part of the path. Their r²SCAN+rVV10 barriers and other energies differed by a mean 0.018 eV (under 2%), and by at most 0.05 eV but for two reaction energies (0.13 and 0.28 eV), whose searches probably found different products. The other 2 weren't compared. RPBE has no dispersion term, so can put a state that dispersion binds, as it does a large adsorbed molecule, far too high. The methods' agreement is therefore also counted without it."], "members": [{"member": "0, (*N)₂(*NH)SiF, bond to *N (a back bond)", "note": "Its own record lists a doubt.", "r²SCAN+rVV10": 0.64, "HSE06-D3(BJ)": 0.76, "rev-vdW-DF2": 0.68, "RPBE": 1.25}, {"member": "0, (*N)₂(*NH)SiF, bond to *NH (a back bond)", "note": "Its own record lists a doubt. The bond may stay as a dative one, so this is an addition across it.", "r²SCAN+rVV10": 1.28, "HSE06-D3(BJ)": 1.4, "rev-vdW-DF2": 1.29, "RPBE": 1.83}], "agreement": {"margin": 0.03, "all methods but RPBE": {"on_each_member's_sign": {"agree": 2, "disagree": 0}, "on_each_pair's_order": {"agree": 1, "disagree": 0}}, "all methods": {"on_each_member's_sign": {"agree": 2, "disagree": 0}, "on_each_pair's_order": {"agree": 1, "disagree": 0}}, "HSE06-D3(BJ) against r²SCAN+rVV10": {"on_each_member's_sign": {"agree": 2, "disagree": 0}, "on_each_pair's_order": {"agree": 1, "disagree": 0}, "mean_difference": 0.12, "mean_absolute_difference_as_percent_of_the_mean_size": 12.5, "mean_absolute_difference_in_changes_between_members_as_percent_of_their_mean_size": 0.0}, "rev-vdW-DF2 against r²SCAN+rVV10": {"on_each_member's_sign": {"agree": 2, "disagree": 0}, "on_each_pair's_order": {"agree": 1, "disagree": 0}, "mean_difference": 0.025, "mean_absolute_difference_as_percent_of_the_mean_size": 2.6, "mean_absolute_difference_in_changes_between_members_as_percent_of_their_mean_size": 4.7}, "RPBE against r²SCAN+rVV10": {"on_each_member's_sign": {"agree": 2, "disagree": 0}, "on_each_pair's_order": {"agree": 1, "disagree": 0}, "mean_difference": 0.58, "mean_absolute_difference_as_percent_of_the_mean_size": 60.4, "mean_absolute_difference_in_changes_between_members_as_percent_of_their_mean_size": 9.4}}}, {"quantity": "the adsorption energy, in eV", "methods_and_checks": ["Plane-wave PAW DFT on slabs in VASP 6.6.1, with no zero-point terms. A learned potential proposed the structures, r²SCAN+rVV10 converged them, and any other method is a single point on those. Where 17 saddles from the same search were set against experiments, mostly for small molecules on silicon and metals, r²SCAN+rVV10's energy from the gas was off by 0.38 eV on average (70% of their mean size), and too low in 16. Against seven measured activation energies of eliminations from silanes, halodisilanes and germanes in the gas, r²SCAN+rVV10 with zero-point terms was off by 0.18 eV on average (8%), and missed our mark on the changes between like reactions (0.28 eV off, or about 100% of their mean size). On those molecules ωB97M-V (7%) and CCSD(T) (5%) met our marks. The highest step of one atom's removal didn't predict the measured activation energies of eight whole etches of Si and SiO₂, and missed our mark. Three of those, all by halogens or their atoms, had a stage for which no path to a stable product was found, and the other five were off by 0.8 eV on average (about 80%). These checks, and any counts of repeated searches, are from calculations in our DFT code, another code. The quickest 26 of 28 steps that were searched afresh in both codes had the same sort of outcome, though in one a search found only a part of the path. Their r²SCAN+rVV10 barriers and other energies differed by a mean 0.018 eV (under 2%), and by at most 0.05 eV but for two reaction energies (0.13 and 0.28 eV), whose searches probably found different products. The other 2 weren't compared. RPBE has no dispersion term, so can put a state that dispersion binds, as it does a large adsorbed molecule, far too high. The methods' agreement is therefore also counted without it."], "members": [{"member": "0, (*N)₂(*NH)SiF, bond to *N (a back bond)", "note": "Its own record lists a doubt.", "r²SCAN+rVV10": -0.64, "HSE06-D3(BJ)": -0.61, "rev-vdW-DF2": -0.58, "RPBE": -0.19}, {"member": "0, (*N)₂(*NH)SiF, bond to *NH (a back bond)", "note": "Its own record lists a doubt. The bond may stay as a dative one, so this is an addition across it.", "r²SCAN+rVV10": -0.64, "HSE06-D3(BJ)": -0.61, "rev-vdW-DF2": -0.58, "RPBE": -0.19}], "agreement": {"margin": 0.03, "all methods but RPBE": {"on_each_member's_sign": {"agree": 2, "disagree": 0}, "on_each_pair's_order": {"agree": 0, "disagree": 0, "too_close_to_tell": 1}}, "all methods": {"on_each_member's_sign": {"agree": 2, "disagree": 0}, "on_each_pair's_order": {"agree": 0, "disagree": 0, "too_close_to_tell": 1}}, "HSE06-D3(BJ) against r²SCAN+rVV10": {"on_each_member's_sign": {"agree": 2, "disagree": 0}, "on_each_pair's_order": {"agree": 0, "disagree": 0, "too_close_to_tell": 1}, "mean_difference": 0.03, "mean_absolute_difference_as_percent_of_the_mean_size": 4.7, "mean_absolute_difference_in_changes_between_members_as_percent_of_their_mean_size": null}, "rev-vdW-DF2 against r²SCAN+rVV10": {"on_each_member's_sign": {"agree": 2, "disagree": 0}, "on_each_pair's_order": {"agree": 0, "disagree": 0, "too_close_to_tell": 1}, "mean_difference": 0.06, "mean_absolute_difference_as_percent_of_the_mean_size": 9.4, "mean_absolute_difference_in_changes_between_members_as_percent_of_their_mean_size": null}, "RPBE against r²SCAN+rVV10": {"on_each_member's_sign": {"agree": 2, "disagree": 0}, "on_each_pair's_order": {"agree": 0, "disagree": 0, "too_close_to_tell": 1}, "mean_difference": 0.45, "mean_absolute_difference_as_percent_of_the_mean_size": 70.3, "mean_absolute_difference_in_changes_between_members_as_percent_of_their_mean_size": null}}}]}